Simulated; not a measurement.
{"formula": "Zn3As2", "space_group": "P4_2/nmc", "property": "relaxed structure and ground state", "method": {"name": "PBE+D3", "program": "dft", "in_general": "The crystal is relaxed with density functional theory in a plane-wave PAW code, using PBE+D3, with spin. That is PBE, a GGA functional, with the D3(BJ) correction for dispersion forces. DFT starts from a learned potential's guess (PET-MAD or PET-OMat) where that lies near the starting structure, and from the starting structure too where the guess goes far. A few collinear magnetic orders are tried wherever a moment survives, and the relaxation keeps the starting symmetry unless such an order lowers it. All this is at 0 K, for perfectly ordered crystals, without zero-point energy, spin–orbit coupling or a Hubbard U."}, "structure": {"origin_choice": 2, "cell": {"a": 8.299, "c": 11.667}, "sites": [["Zn", "8g", 0.25, 0.0266, 0.1377], ["Zn", "8g", 0.25, 0.5017, 0.3925], ["Zn", "8g", 0.25, 0.5241, 0.8657], ["As", "4c", 0.75, 0.25, -0.0002], ["As", "4d", 0.25, 0.25, 0.498], ["As", "8f", -0.0015, 1.0015, 0.25]], "relaxed_in": "PBE+D3", "starting_structure": "a calculated one from the Materials Project", "before_relaxation": {"space_group": "P4_2/nmc", "origin_choice": 2, "cell": {"a": 8.327, "c": 11.736}, "sites": [["Zn", "8g", 0.25, 0.0304, 0.1362], ["Zn", "8g", 0.25, 0.5032, 0.3962], ["Zn", "8g", 0.25, 0.528, 0.8601], ["As", "4c", 0.75, 0.25, 0.0033], ["As", "4d", 0.25, 0.25, 0.4963], ["As", "8f", 0.0023, 0.9977, 0.25]]}}, "values": {"volume_Å3_per_atom": 20.09, "density_g_per_cm3": 5.72, "formation_energy_eV_per_atom": -0.074, "band_gap_eV": 0.0, "magnetic_order": "none"}, "notes_on_the_results": {"notes": ["Relaxed Zn₃As₂: space group P4_2/nmc, 40 atoms in the primitive cell, 20.09 Å³ per atom, 5.72 g/cm³", "Neighbours: Zn1 has 4 As (3 at 2.47 and 1 at 2.80 Å) and 3 Zn (1 at 2.98 and 2 at 3.10 Å) [ZnAs₄ tetrahedron, uneven bonds, angles 104 to 115°]. Zn2 has 4 As (1 at 2.41, 1 at 2.42 and 2 at 2.67 Å) and 5 Zn (1 at 2.98 and 4 at 3.10 Å) [ZnAs₄ tetrahedron, uneven bonds, angles 103 to 118°]. Zn3 has 4 As (1 at 2.44, 2 at 2.47 and 1 at 2.75 Å) and 2 Zn at 3.10 Å [ZnAs₄ tetrahedron, uneven bonds, angles 104 to 114°]. As1 has 6 Zn (2 at 2.41, 2 at 2.44 and 2 at 2.80 Å). As2 has 6 Zn (2 at 2.42, 2 at 2.47 and 2 at 2.75 Å). As3 has 6 Zn (4 at 2.47 and 2 at 2.67 Å).", "Formation energy: −0.074 eV per atom, from hcp Zn (space group P6_3/mmc) and grey As (space group R-3m).", "Magnetism: no moments. No lower state came from starting with parallel spins.", "Band gap (PBE+D3): none, as the valence and conduction bands overlap, by at least 0.03 eV. The density of states at the Fermi level, averaged over about 0.1 eV, is under 0.02 per eV per atom."]}, "run_times": {"this_calculation": ["The learned potential PET-MAD, first guess at the structure, which DFT may not use (40 atoms): 9 s on 4 vCPUs (AMD EPYC).", "PBE+D3 single point, 2 runs (40 atoms): 26 s (36 k-points, light settings) and 83 s (18 k-points, spin-polarised) on 4 vCPUs (AMD EPYC).", "PBE+D3 single point, 3 runs (40 atoms): from 17 s (108 k-points) to 33 s (36 k-points, spin-polarised, light settings) on 16 vCPUs (AMD EPYC), summing to 69 s.", "PBE+D3 relaxation (40 atoms, 64 k-points, 7 steps): 3.6 min on 16 vCPUs (Intel Xeon).", "PBE+D3 single point with band energies, 5 runs (40 atoms, 64 k-points): from 19 s (bands at 6 k-points) to 2.5 min (bands at 124 k-points) on 16 vCPUs (AMD EPYC), summing to 4.5 min.", "s-dftd3, D3 dispersion energies at several volumes (40 atoms): 1 s on 4 vCPUs (AMD EPYC).", "Together these used 2.6 vCPU-hours."]}}